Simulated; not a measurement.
{"formula": "Sc5Ru4Rh", "space_group": "P4/mmm", "property": "orbital make-up of the electronic states", "method": {"name": "r²SCAN, with Löwdin's projections of the states", "program": "our DFT code", "known_error": "In our tests on 61 crystals, our DFT code and VASP agreed within 0.05 eV on a centre and 1 point on a share nine times in ten, but another choice of orbitals often changes a share by 10 to 60% of itself, and typically moves a centre by 0.1 eV, or by 0.3 for an early metal's d and 0.7 for a metal's p."}, "notes": ["Our DFT code projects the states on free atoms' orbitals, made orthogonal by Löwdin's method, and our own script averages over energy, so counts and shares are approximate.", "A shell's centre is the mean energy of the middle 80% of its filled states, over all its element's atoms, and its marks are the means around their 10% and 90% points. Its count includes its share of the bonds, so a formally empty shell has one too.", "Energies are from the Fermi level, and states are counted down to −12 eV, or −17 for Sc 3d. A shell may have gaps between its marks, so its centre is a mean and needn't be a level. Weight in a distant band can pull a mark far out, and the centre too.", "Densities of states are of both spins, and are converged to about 5%, except beside narrow peaks and in dips. Those at the Fermi level are averaged over about 0.1 eV, so beside a steep edge they take in its tail.", "The rest of the states lies in shells that aren't named, such as most elements' outer s, or in no orbital, as between the atoms. Most metals' empty p shells aren't projected on, so their neighbours' counts and shares take in part of that weight.", "The d shell of Sc is wide enough to take in part of the neighbours' states, so its weight in the filled states and at the Fermi level can be too high."], "values": {"filled_shells": {"Sc 3d": {"electrons_per_atom": 1.8, "centre_eV": -1.89, "lower_mark_eV": -3.3, "upper_mark_eV": -0.4}, "Ru 4d": {"electrons_per_atom": 7.6, "centre_eV": -1.67, "lower_mark_eV": -3.0, "upper_mark_eV": -0.5}, "Rh 4d": {"electrons_per_atom": 8.4, "centre_eV": -2.42, "lower_mark_eV": -3.5, "upper_mark_eV": -1.1}}, "states_at_the_fermi_level_per_eV_per_atom": 0.59, "mean_states_per_eV_per_atom_in_ranges_from_the_fermi_level": {"−1.5 to 0 eV": 1.36, "−0.3 to 0 eV": 0.9, "0 to 0.3 eV": 0.52, "0 to 1.5 eV": 0.32}, "shares_at_the_fermi_level_percent": {"Ru 4d": 38, "Sc 3d": 34, "Rh 4d": 5, "the rest": 23}, "states_at_the_fermi_level_per_eV_per_atom_of_its_element": {"Sc 3d": 0.4, "Ru 4d": 0.57, "Rh 4d": 0.27}}, "structure": {"cell": {"a": 3.195, "c": 15.985}, "sites": [["Sc", "1a", 0, 0, 0], ["Sc", "2g", 0, 0, 0.1992], ["Sc", "2g", 0, 0, 0.3974], ["Ru", "2h", 0.5, 0.5, 0.1002], ["Ru", "2h", 0.5, 0.5, 0.3008], ["Rh", "1d", 0.5, 0.5, 0.5]], "relaxed_in": "r²SCAN", "starting_structure": "a calculated one from the Alexandria database"}, "ground_state": {"method": "r²SCAN", "program": "our DFT code", "energy_above_hull_meV_per_atom": 3, "magnetic_order": "none"}, "notes_on_the_results": {"notes": ["Within 1.5 eV of the Fermi level the density of states, per eV and atom and averaged over about 0.1 eV, is highest (1.74) at the lower end of that range. Within 1.5 eV of the Fermi level it is lowest (0.17) at +1.10 eV."]}, "run_times": {"this_property": ["Our DFT code, r²SCAN single point with density of states (10 atoms, 363 k-points, 2,205-point k-mesh for the density of states): 17 s on 16 vCPUs (AMD EPYC)."]}}